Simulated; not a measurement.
{"property": "hyperfine couplings of a paramagnetic defect, as ESR and ENDOR would see them", "host": "β-Ga₂O₃", "formula": "Ga2O3", "defect": "Fe on a site of Ga next to Zn on a site of Ga", "symbol": "Fe_Ga–Zn_Ga", "charge": 2, "spin_S": "3", "lies_on": "site 1 of Ga's 2 kinds (4 O at a mean 1.84 Å in the crystal) and site 2 of Ga's 2 kinds (6 O at a mean 2.00 Å in the crystal)", "method": "Every coupling is calculated by DFT, and not measured, in the plane-wave PAW program VASP 6.6.1 (a patched build), with the tensors as in Szász, Hornos, Marsman and Gali (Phys. Rev. B 88, 075202). Each is under its method's name: the screened hybrid HSE06; DD-PBE0, an unscreened hybrid with a share of 1/ε∞ = 0.265 of exact exchange (with ε∞ from r²SCAN in our DFT code); the meta-GGA r²SCAN; or the GGA PBEsol. With less exact exchange a trapped carrier tends to spread further. The cell has 170 sites, on r²SCAN's lattice from our DFT code, with the Γ point alone, a cutoff of 405 eV and the PAW files Fe_pv, Ga_d_GW, O and Zn_GW. The starting structure and the spin came from an earlier search over sites, shapes and spins, in r²SCAN and HSE06 in our DFT code. HSE06 relaxed it at that spin, aiming at forces under 0.05 eV/Å. Each method was then made self-consistent at that one structure and spin, from HSE06's orbitals. The contact term includes VASP's perturbative term for the core's polarisation at Fe and O, which VASP finds with a GGA's potential in every method. It leaves out the frozen core's polarisation at Ga and Zn. No zero-field splitting is given, since this method can't give one for spins on heavier atoms or on separate anions. The calculation is scalar-relativistic, with no spin–orbit coupling, and so has no g shift and no orbital term. It has no vibrations either. Nuclear spins, moments and abundances are from EasySpin's table, after Stone (IAEA INDC(NDS)-0658 and 0650). For Zn the quadrupole moment is from Stone's later table (INDC(NDS)-0833).", "lab_check": "For transition-metal guests' own nuclei, the method missed its check against 28 measured couplings: HSE06's median error in a coupling's size was 39%, with 8 within 30%. DD-PBE0's was 39%, r²SCAN's 51% and PBEsol's 48%. Even the 16 d³ and d⁵ ions of V to Fe, which have little orbital moment, were all too small in size in HSE06, by 30 to 57%. The 5 d⁷ and d⁸ ions of Co, Ni and Cu, whose orbital term is left out, were all too large, by 15 to 216%. For nuclei other than transition-metal guests' own, the method passed its check against 73 measured couplings of 45 centres: HSE06's median error in a coupling's size was 7%, with 65 within 30%. DD-PBE0's was 7%, r²SCAN's 10% and PBEsol's 19%. HSE06's median error in 16 measured quadrupole couplings' sizes was 8%, and 58 of 71 centres had the point group of their source's model. Signs weren't checked, and many of the measured values were read from abstracts or from others' tables. Another 8 measured centres have no finished calculation.", "known_error": "In tests in HSE06 on a few centres, the largest coupling of the atom with the most spin changed by up to 7% in a cell twice as large (5 centres, in SiC, AlN, Si₃N₄ and HfO₂), by up to 3% with a higher cutoff and finer grids (9 centres), and by under 1% when relaxed further (10). In the first two of those tests, weaker couplings changed by up to 11% and 6%. All of those were at the Γ point. For five more centres in smaller cells of InGaZnO₄, In₂O₃ and ZnO, three of them at a mean-value point, the higher cutoff and finer grids changed none by over 4%. In narrower gaps the spin reaches further, and the errors are larger: for Se⁺ in Si, in PBEsol, 512 sites on a mesh changed the nearest Si's coupling by about 20%, and a weaker one by over a factor of two. Each PAW file was tested on a few small radicals or free ions, against all-electron X2C in PySCF in the same functional, with the coupling's operator by our own code. Each isotope below has VASP's error in a for the worst test with s-like spin, and for the worst with pure p or d spin, whose a comes from polarisation alone, where there was such a test. Those errors are percentages of the all-electron HSE06 value, and a positive one lies on the side away from zero. With p or d spin, much of r²SCAN's and PBEsol's difference from HSE06 in a is this error in the core's treatment, so b and the atoms' spins compare the functionals more fairly. The field gradients weren't tested in that way. Quadrupole couplings of B, Zn, Ga, Ge and In may be somewhat off. Searching 61 defects again, with three times the random moves, found a lower state at 7 of their 183 stable charges (4%).", "definitions": "Couplings are for H = S·A·I, with the state's whole spin S, and include the sign of the isotope's magnetic moment. The isotropic part a is the contact term. The axial part b is half of the dipolar principal value of largest size, so an axial tensor has a + 2b along its axis and a − b across it. At g = 2, 28.0 MHz splits a line by 1 mT. Vzz is the electric field gradient's principal value of largest size, and η is |Vxx − Vyy|/|Vzz|. In the methods other than HSE06, b and Vzz are from the principal values whose axes lie nearest to HSE06's. An atom's spin is the net spin, in electrons, of all the space that is nearer to it than to any other atom, so a vacancy's is shared among its neighbours. The parts by angular momentum are those within its PAW sphere, which misses much of a diffuse orbital and can take in some of a neighbour's. Places are in Å from the defect's middle. They and the axes are in the Cartesian frame of the primitive cell below. A small v is a vacancy.", "notes": ["Another state, with S = 2, was relaxed too, and in HSE06 lies 0.07 eV above this one, which is too close to tell which is the ground state.", "In PBEsol a level is partly filled, or a filled one lies above an empty one, so there the state isn't a gapped ground state at this spin.", "Spin lies in the d shell of Fe. Except in high-spin d⁵ and octahedral d³, the missing orbital term can change its couplings by up to a factor of three, or even their sign."], "structure_in_HSE06": {"in_words": "One Fe lies on a 6-fold site of Ga, with 6 O at 1.78 to 2.16 Å. One Zn lies on a 4-fold site of Ga, with 4 O at 1.89 to 2.00 Å. Those two atoms are 3.30 Å apart.", "atoms_as_element_x_y_z_spin": ["Fe -0.02 -0.74 1.47 3.61", "Zn 0.02 0.74 -1.47 0.01", "O 0.27 0.66 0.42 0.06", "O 1.30 0.77 -2.86 0.00", "O -1.87 -0.74 1.10 0.06", "O 1.81 -0.73 2.08 -0.01", "O -0.21 -2.15 2.80 -0.01", "O 0.29 -2.26 0.25 0.16", "O -1.11 -0.80 -1.99 0.66", "O -1.10 2.34 -1.91 0.72", "O -0.19 0.84 2.93 0.08", "O -0.61 -0.74 -4.26 0.29", "O -0.61 2.31 -4.27 0.22"]}, "spin_on_all_atoms_by_element": {"HSE06": {"Fe": 3.61, "Ga": -0.01, "O": 2.4, "Zn": 0.01}, "DD-PBE0": {"Fe": 3.63, "Ga": -0.01, "O": 2.38, "Zn": 0.01}, "r²SCAN": {"Fe": 3.42, "Ga": -0.01, "O": 2.58, "Zn": 0.02}, "PBEsol": {"Fe": 3.17, "Ga": 0.02, "O": 2.77, "Zn": 0.03}}, "isotopes": {"⁵⁷Fe": {"I": "1/2", "γ/2π_MHz/T": 1.379, "natural_abundance_percent": 2.119, "tests_on_radicals": {"with pure d spin": {"all_electron_a_in_HSE06_MHz": -40.0, "VASP's_error_percent": {"HSE06": -3, "r²SCAN": 23, "PBEsol": 2}}}}, "⁶⁷Zn": {"I": "5/2", "γ/2π_MHz/T": 2.669, "Q_barn": 0.122, "natural_abundance_percent": 4.1, "tests_on_radicals": {"with s-like spin": {"all_electron_a_in_HSE06_MHz": 577, "VASP's_error_percent": {"HSE06": -2, "r²SCAN": -1, "PBEsol": 0}}, "VASP's_error_in_b_in_HSE06_percent": 3}}, "¹⁷O": {"I": "5/2", "γ/2π_MHz/T": -5.774, "Q_barn": -0.0256, "natural_abundance_percent": 0.038, "tests_on_radicals": {"with s-like spin": {"all_electron_a_in_HSE06_MHz": -275, "VASP's_error_percent": {"HSE06": 3, "r²SCAN": 15, "PBEsol": 6}}, "with pure p spin": {"all_electron_a_in_HSE06_MHz": -58.8, "VASP's_error_percent": {"HSE06": 5, "r²SCAN": 69, "PBEsol": 19}}, "VASP's_error_in_b_in_HSE06_percent": 2}}, "⁶⁹Ga": {"I": "3/2", "γ/2π_MHz/T": 10.248, "Q_barn": 0.171, "natural_abundance_percent": 60.108, "tests_on_radicals": {"with s-like spin": {"all_electron_a_in_HSE06_MHz": 1783, "VASP's_error_percent": {"HSE06": -1, "r²SCAN": -3, "PBEsol": 0}}, "with pure p spin": {"all_electron_a_in_HSE06_MHz": -310, "VASP's_error_percent": {"HSE06": 22, "r²SCAN": 31, "PBEsol": 5}}, "VASP's_error_in_b_in_HSE06_percent": -2}}}, "about_the_shells": "No symmetry was imposed on the runs. The approximate point group has those of the crystal's operations that keep the nearby atoms within 0.07 Å (0.2 Å in a flexible network, if its bonds match), and the main spins and their couplings within 15%, in HSE06 or on a mesh if one was run. Spins and tensors are averaged over it, since the supercell and its k-point often have less symmetry than the defect. Where they split like nuclei by more than that, the group found is too low. A shell is the nuclei of one element that lie about as far from the defect's middle and whose principal values match within about 5% of the largest, by symmetry or by chance. Its values are their mean, and its place, neighbours and axis are those of one of them. Only the defect's own atoms, those with the most spin and the most strongly coupled are given, and none that lies nearly as close to the defect's image in the next cell. The values are for one frozen structure, whose spin can be gathered on fewer atoms than ESR finds. A real centre that hops or tunnels between like distortions shows their average, and one on another of the host's sites may differ.", "approximate_point_group": "C1", "shells": [{"nucleus": "⁵⁷Fe", "count": 1, "role": "the defect's own and the one with the most spin in HSE06", "place_Å": "-0.02 -0.74 1.47", "neighbours": "6 O at 1.78 to 2.16 Å", "spin_on_each_atom": {"HSE06": 3.609, "DD-PBE0": 3.629, "r²SCAN": 3.416, "PBEsol": 3.175}, "spin_in_its_sphere_in_HSE06": {"s": 0.017, "p": 0.025, "d": 3.54}, "isotropic_a_MHz": {"HSE06": -11.0, "DD-PBE0": -11.2, "r²SCAN": -8.86, "PBEsol": -8.98}, "core's_part_of_a_in_HSE06_MHz": -20.8, "axial_b_MHz": {"HSE06": 2.35, "DD-PBE0": 2.33, "r²SCAN": 2.49, "PBEsol": 2.78}, "principal_values_in_HSE06_MHz": [-14.8, -11.9, -6.31], "axis_of_b_in_HSE06": "-0.18 0.67 0.72"}, {"nucleus": "⁶⁷Zn", "count": 1, "role": "the defect's own", "place_Å": "0.02 0.74 -1.47", "from_the_nearest_atom_with_the_most_spin_Å": 3.3, "neighbours": "4 O at 1.89 to 2.00 Å", "spin_on_each_atom": {"HSE06": 0.007, "DD-PBE0": 0.007, "r²SCAN": 0.02, "PBEsol": 0.032}, "spin_in_its_sphere_in_HSE06": {"s": -0.003, "p": -0.007, "d": 0.017}, "isotropic_a_MHz": {"HSE06": -1.96, "DD-PBE0": -1.98, "r²SCAN": -1.86, "PBEsol": -1.09}, "axial_b_MHz": {"HSE06": 0.34, "DD-PBE0": 0.33, "r²SCAN": 0.48, "PBEsol": 0.6}, "principal_values_in_HSE06_MHz": [-2.46, -2.14, -1.29], "axis_of_b_in_HSE06": "-0.14 -0.22 0.97", "quadrupole_coupling_eQVzz/h_MHz": {"HSE06": -18.9, "DD-PBE0": -19.1, "r²SCAN": -16.5, "PBEsol": -14.6}, "η_in_HSE06": 0.13}, {"nucleus": "¹⁷O", "count": 1, "place_Å": "-1.10 2.34 -1.91", "from_the_nearest_atom_with_the_most_spin_Å": 4.7, "neighbours": "2 Ga at 1.91 to 2.05 Å and 1 Zn at 2.00 Å", "spin_on_each_atom": {"HSE06": 0.725, "DD-PBE0": 0.738, "r²SCAN": 0.633, "PBEsol": 0.531}, "spin_in_its_sphere_in_HSE06": {"s": 0.014, "p": 0.603}, "isotropic_a_MHz": {"HSE06": -11.4, "DD-PBE0": -11.7, "r²SCAN": -16.3, "PBEsol": -6.03}, "core's_part_of_a_in_HSE06_MHz": 16.2, "axial_b_MHz": {"HSE06": -18.8, "DD-PBE0": -19.2, "r²SCAN": -16.6, "PBEsol": -13.5}, "principal_values_in_HSE06_MHz": [-49.1, 7.47, 7.37], "axis_of_b_in_HSE06": "-0.27 0.00 0.96", "quadrupole_coupling_eQVzz/h_MHz": {"HSE06": -9.71, "DD-PBE0": -10.0, "r²SCAN": -7.58, "PBEsol": -4.91}, "η_in_HSE06": 0.23}, {"nucleus": "¹⁷O", "count": 1, "place_Å": "-1.11 -0.80 -1.99", "from_the_nearest_atom_with_the_most_spin_Å": 3.63, "neighbours": "2 Ga at 1.90 to 2.03 Å and 1 Zn at 1.98 Å", "spin_on_each_atom": {"HSE06": 0.665, "DD-PBE0": 0.675, "r²SCAN": 0.596, "PBEsol": 0.516}, "spin_in_its_sphere_in_HSE06": {"s": 0.014, "p": 0.557}, "isotropic_a_MHz": {"HSE06": -12.8, "DD-PBE0": -13.0, "r²SCAN": -16.9, "PBEsol": -7.3}, "core's_part_of_a_in_HSE06_MHz": 15.0, "axial_b_MHz": {"HSE06": -17.5, "DD-PBE0": -17.8, "r²SCAN": -15.7, "PBEsol": -13.2}, "principal_values_in_HSE06_MHz": [-47.8, 4.76, 4.64], "axis_of_b_in_HSE06": "-0.25 -0.01 0.97", "quadrupole_coupling_eQVzz/h_MHz": {"HSE06": -8.58, "DD-PBE0": -8.84, "r²SCAN": -6.91, "PBEsol": -4.73}, "η_in_HSE06": 0.33}, {"nucleus": "¹⁷O", "count": 1, "place_Å": "-0.61 -0.74 -4.26", "from_the_nearest_atom_with_the_most_spin_Å": 5.77, "neighbours": "3 Ga at 1.87 to 2.04 Å", "spin_on_each_atom": {"HSE06": 0.292, "DD-PBE0": 0.287, "r²SCAN": 0.305, "PBEsol": 0.305}, "spin_in_its_sphere_in_HSE06": {"s": 0.01, "p": 0.255}, "isotropic_a_MHz": {"HSE06": -10.9, "DD-PBE0": -11.0, "r²SCAN": -12.1, "PBEsol": -7.3}, "core's_part_of_a_in_HSE06_MHz": 7.0, "axial_b_MHz": {"HSE06": -8.21, "DD-PBE0": -8.09, "r²SCAN": -8.42, "PBEsol": -8.1}, "principal_values_in_HSE06_MHz": [-27.4, -2.75, -2.71], "axis_of_b_in_HSE06": "-0.22 -0.02 0.97", "quadrupole_coupling_eQVzz/h_MHz": {"HSE06": 0.71, "DD-PBE0": 0.71, "r²SCAN": 0.7, "PBEsol": 0.63}, "η_in_HSE06": 0.92}, {"nucleus": "¹⁷O", "count": 1, "place_Å": "-0.61 2.31 -4.27", "from_the_nearest_atom_with_the_most_spin_Å": 6.53, "neighbours": "3 Ga at 1.86 to 2.02 Å", "spin_on_each_atom": {"HSE06": 0.222, "DD-PBE0": 0.214, "r²SCAN": 0.246, "PBEsol": 0.254}, "spin_in_its_sphere_in_HSE06": {"s": 0.008, "p": 0.196}, "isotropic_a_MHz": {"HSE06": -8.48, "DD-PBE0": -8.52, "r²SCAN": -9.5, "PBEsol": -5.67}, "core's_part_of_a_in_HSE06_MHz": 5.36, "axial_b_MHz": {"HSE06": -6.3, "DD-PBE0": -6.12, "r²SCAN": -6.82, "PBEsol": -6.74}, "principal_values_in_HSE06_MHz": [-21.1, -2.21, -2.15], "axis_of_b_in_HSE06": "-0.22 0.01 0.98", "quadrupole_coupling_eQVzz/h_MHz": {"HSE06": 1.43, "DD-PBE0": 1.55, "r²SCAN": 1.04, "PBEsol": 1.07}, "η_in_HSE06": 0.1}, {"nucleus": "¹⁷O", "count": 1, "place_Å": "0.29 -2.26 0.25", "from_the_nearest_atom_with_the_most_spin_Å": 1.98, "neighbours": "2 Ga at 1.82 to 1.96 Å and 1 Fe at 1.98 Å", "spin_on_each_atom": {"HSE06": 0.165, "DD-PBE0": 0.163, "r²SCAN": 0.187, "PBEsol": 0.208}, "spin_in_its_sphere_in_HSE06": {"s": 0.01, "p": 0.135}, "isotropic_a_MHz": {"HSE06": -13.8, "DD-PBE0": -13.8, "r²SCAN": -15.8, "PBEsol": -13.9}, "core's_part_of_a_in_HSE06_MHz": 3.69, "axial_b_MHz": {"HSE06": -2.48, "DD-PBE0": -2.5, "r²SCAN": -2.35, "PBEsol": -1.9}, "principal_values_in_HSE06_MHz": [-18.8, -12.6, -10.1], "axis_of_b_in_HSE06": "-0.25 0.81 0.53", "quadrupole_coupling_eQVzz/h_MHz": {"HSE06": 4.9, "DD-PBE0": 4.91, "r²SCAN": 4.53, "PBEsol": 4.23}, "η_in_HSE06": 0.6}, {"nucleus": "⁶⁹Ga", "count": 1, "place_Å": "-1.57 0.79 -4.75", "from_the_nearest_atom_with_the_most_spin_Å": 6.59, "neighbours": "4 O at 1.82 to 1.87 Å", "spin_on_each_atom": {"HSE06": -0.006, "DD-PBE0": -0.006, "r²SCAN": -0.006, "PBEsol": -0.003}, "spin_in_its_sphere_in_HSE06": {"s": -0.004, "p": -0.006, "d": 0.003}, "isotropic_a_MHz": {"HSE06": -10.9, "DD-PBE0": -10.6, "r²SCAN": -12.8, "PBEsol": -10.7}, "axial_b_MHz": {"HSE06": 0.18, "DD-PBE0": 0.18, "r²SCAN": 0.25, "PBEsol": 0.26}, "principal_values_in_HSE06_MHz": [-11.1, -11.0, -10.5], "axis_of_b_in_HSE06": "-0.10 0.05 0.99", "quadrupole_coupling_eQVzz/h_MHz": {"HSE06": -24.2, "DD-PBE0": -24.2, "r²SCAN": -23.2, "PBEsol": -22.7}, "η_in_HSE06": 0.32}], "agreement_between_methods": {"about": "Each is against HSE06. The overlap is 1 − Σ|s − s′|/Σ(|s| + |s′|) over all atoms, and is 1 where their spins are the same. The counts and the mean are over the shells above that have a principal value of 5 MHz or more in HSE06, and the mean is of the changes' sizes, in the principal value whose axis lies nearest to that of HSE06's largest. DD-PBE0 has nearly HSE06's share of exact exchange in this host, so their agreement is little test.", "DD-PBE0": {"overlap_of_the_atoms'_spins": 0.99, "shells_with_the_same_sign_of_a": "7 of 7", "same_strongest_shell": true, "mean_change_in_the_largest_principal_value_percent": 1}, "r²SCAN": {"overlap_of_the_atoms'_spins": 0.94, "shells_with_the_same_sign_of_a": "7 of 7", "same_strongest_shell": true, "mean_change_in_the_largest_principal_value_percent": 8}, "PBEsol": {"overlap_of_the_atoms'_spins": 0.87, "shells_with_the_same_sign_of_a": "7 of 7", "same_strongest_shell": false, "mean_change_in_the_largest_principal_value_percent": 15}}, "host_crystal": {"space_group": "C2/m", "primitive_cell_Å": ["0.0000 3.0398 0.0000", "-1.3888 0.0000 5.6410", "6.1283 -1.5199 0.0022"], "supercell_matrix": [[-2, -2, -1], [-4, 1, 0], [1, -1, -2]], "nearest_image_Å": 12.6}, "run_times": ["a rough start in PBEsol or PBEsol+U, an HSE06 relaxation, and the couplings in HSE06 and then in the three other methods, in VASP (170 atoms): 12,835 s on 32 vCPUs (AMD EPYC).", "a rough start in PBEsol or PBEsol+U and an HSE06 relaxation of the other state, in VASP (170 atoms): 12,116 s on 32 vCPUs (AMD EPYC)."]}